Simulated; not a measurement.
{"formula": "PtAu8", "space_group": "I4/mmm", "property": "Mössbauer parameters", "of": {"nucleus": "197Au"}, "method": {"name": "r²SCAN", "program": "dft", "known_error": "Those of linear gold(I) were 11 to 38% too small, and those of square-planar gold(III) up to 1.9 mm/s off, most of all where the measured one is near zero."}, "notes": ["Spin–orbit coupling is left out, which can move the gradients at and beside Pt and Au. In our tests it moved some heavy elements' by next to nothing, and Bi's in Bi₂Se₃ by over half."], "values": {"sites": {"Au1": {"isomer_shift_mm_per_s": null, "quadrupole_splitting_mm_per_s": 0.35, "Vzz_1e21_V_per_m2": 3.33, "asymmetry": 0.02, "Vzz_axis": "at right angles to c"}, "Au2": {"isomer_shift_mm_per_s": null, "quadrupole_splitting_mm_per_s": -0.37, "Vzz_1e21_V_per_m2": -3.49, "asymmetry": 0.12, "Vzz_axis": "at right angles to c (along its bonds to Au and Pt)"}}}, "structure": {"cell": {"a": 8.628, "c": 4.166}, "sites": [["Pt", "2a", 0, 0, 0], ["Au", "8h", 0.3348, 0.3348, 0], ["Au", "8i", 0.3319, 0, 0]], "relaxed_in": "r²SCAN", "starting_structure": "a calculated one from the Alexandria database"}, "ground_state": {"method": "r²SCAN", "program": "dft", "energy_above_hull_meV_per_atom": 5, "magnetic_order": "none"}, "notes_on_the_results": {"notes": ["The parameters are for atoms at rest. Velocities are for the γ ray of 77.3 keV. The splitting has the sign of eQVzz, for the ground level's tabulated quadrupole moment Q of +547 mb (Stone, IAEA, INDC(NDS)-0833, 2021). A site's number counts its element's sites in the structure's order.", "At Au1 the isomer shift comes out as −0.91 mm/s.", "At Au2 the isomer shift comes out as −0.82 mm/s.", "By Löwdin's projections in the DFT code, Au1's d orbitals hold 9.76 electrons, and dxy + dx²−y² − (dxz + dyz)/2 − dz² is −0.01, with z along the axis of Vzz; Au2's d orbitals hold 9.77 electrons, and dxy + dx²−y² − (dxz + dyz)/2 − dz² is +0.01, with z along the axis of Vzz. These counts move charge from anions to cations, so they compare only between sites with like neighbours, and to about 0.03 electron. A positive imbalance makes Vzz more positive, but uneven p orbitals, which aren't counted, often outweigh it.", "The isomer shift is against a source in Pt, from the density at the nucleus by a straight line that is fitted to the measured shifts of 12 sites. It misses those by nearly a fifth of their range, so the shift isn't given as a value."]}, "run_times": {"this_property": ["r²SCAN single point with electric field gradients (9 atoms, 2,560 k-points): 74 s on 4 vCPUs (Intel Xeon).", "r²SCAN single point with electric field gradients on a coarser k-mesh as a check (9 atoms, 1,215 k-points): 43 s on 4 vCPUs (Intel Xeon).", "r²SCAN single point (9 atoms, 648 k-points): 45 s on 4 vCPUs (Intel Xeon).", "Together these used 11 vCPU-minutes."]}}